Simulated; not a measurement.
{"formula": "Ca3Ce2TiP6", "space_group": "C2/m", "property": "Bader charges", "method": {"name": "r²SCAN, with Bader's analysis of the density", "program": "our DFT code", "known_error": "In our tests on over 100 crystals, our DFT code's and VASP's mean charges of an element differed by 0.01 e in the median, and by about 0.3 e at most, in perchlorates, where our DFT code's match a calculation with all the electrons."}, "notes": ["A Bader charge is not an oxidation state: in a salt it's usually smaller, and in an alloy it also counts how the atoms share the space.", "Our own script averages the atoms' charges, and gives any maximum of the density on a bond between two like atoms of a non-metal or metalloid to those atoms.", "The remaining notes are on the crystal's structure and ground state.", "r²SCAN leaves the 4f electron of trivalent Ce at the Fermi level, which can make an insulator a metal. A partly filled 4f shell has several states in r²SCAN, and a calculation can end in one that is up to 0.1 eV per atom above the lowest."], "caution": "The crystal's structure or ground state is in some doubt; see the notes after the results.", "values": {"mean_charges_e": {"Ca": 1.44, "Ce": 1.7, "Ti": 1.68, "P": -1.56}, "mean_basin_volumes_Å3": {"Ca": 13.8, "Ce": 19.3, "Ti": 10.7, "P": 30.8}}, "structure": {"cell": {"a": 6.932, "b": 12.014, "c": 7.009, "beta": 109.39}, "sites": [["Ca", "2a", 0, 0, 0], ["Ca", "4g", 0, 0.3305, 0], ["Ce", "4h", 0, 0.1662, 0.5], ["Ti", "2d", 0, 0.5, 0.5], ["P", "4i", 0.264, 0, 0.7243], ["P", "8j", 0.2309, 0.3438, 0.7248]], "relaxed_in": "r²SCAN", "starting_structure": "a calculated one from the Alexandria database"}, "ground_state": {"method": "r²SCAN", "program": "our DFT code", "energy_above_hull_meV_per_atom": 56, "magnetic_order": "none"}, "notes_on_the_results": {"notes": ["The remaining notes are on the crystal's structure and ground state.", "In r²SCAN, a gap as narrow as this crystal's is often half the real one, or less.", "Its Ce comes out tetravalent, with no moment, which is doubtful in a compound without N, O, F or Cl: in our tests Ce was trivalent in all 30 such compounds that had a gap and a measured structure, though most of their formulas ask for that. So the real crystal, if it exists, may have moments on Ce, and then a narrower gap or none, whatever the method's usual error."]}, "run_times": {"this_property": ["Our DFT code, r²SCAN single point with Bader charges (12 atoms, 135 k-points): 25 s on 4 vCPUs (AMD EPYC)."]}}